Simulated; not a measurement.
{"reaction": "Si(nPr)Cl3 → SiCl3 + nPr", "what": "Loss of nPr from trichloro(propyl)silane as a radical, in the gas", "ligands": {"nPr": "propyl"}, "about": "Each species is calculated as one uncharged molecule in vacuum, in its lowest form found, whatever its form in a real solid, liquid or vapour. Molecules are chosen to fill series, and some have never been made.", "series": ["Loss of nPr from M(nPr)Cl3 as a radical, in the gas", "Loss of X from SiCl3X as a radical, in the gas", "Loss of nPr from Si(nPr)Z3 as a radical, in the gas"], "method": {"program": "The DFT code, in Gaussian basis sets, with all electrons and scalar relativity (X2C).", "structures": "Shapes, conformers and spins were searched with the learned potential OrbMol-v2. The lowest few of each spin were then relaxed in PBE0-D3(BJ), which also gave the harmonic vibrations. That used x2c-TZVPPall on C and H, and the energies' basis on other atoms.", "energies": "Single points on those structures, each with a search for lower electronic states, in x2c-TZVPPall (quadruple zeta from K on) with added diffuse functions, and with no counterpoise correction. Open shells are unrestricted, and so is a singlet where that lowers it. Each species has the spin that is lowest in ωB97M-V, which is the main method. ωB97M(2) is a double hybrid.", "CCSD(T)": "On restricted Hartree–Fock orbitals, in x2c-TZVPPall, plus MP2's change on going to x2c-QZVPPall with added diffuse functions. Hf to Hg instead have cc-pwCVTZ-PP and cc-pwCVQZ-PP, with core potentials. The valence is correlated, with any shells just under it, and the rest is frozen. It isn't extrapolated to a complete basis.", "thermal_terms": "An ideal gas at 1 bar, of rigid rotors with PBE0-D3(BJ)'s unscaled harmonic vibrations. The entropy of modes under about 100 cm⁻¹ is damped by Grimme's formula. Only one conformer counts, so entropies and free energies of floppy molecules are rough. All the methods share these terms, and the spin–orbit shift.", "charges_and_bond_orders": "Intrinsic charges and spin populations come from the DFT code's own form of intrinsic atomic orbitals, and bond orders are Wiberg–Mayer indices in similar orbitals.", "spin_orbit_coupling": "Only degenerate radicals' first-order lowering is counted, from their PBE0 orbitals, or for a free atom from the DFT code's built-in PBE atom."}, "check_against_measurements": "On 36 measured main-group bond enthalpies (nearly all to H, halogens or alkyls, and none of them to Ga or In), ωB97M-V is off by a mean of 10 kJ/mol (3.1%), and passes the marks that were set beforehand. Its changes between like molecules are 18% off, and 40 of the 40 clear ones have the right sign. The other methods' mean errors are PBE0-D3(BJ) 4.7% on 39, r²SCAN-D4 5.4% on 39, ωB97M(2) 3.3%, CCSD(T) 3.3% on 38. Cases that the two ωB97M functionals were probably fitted to don't count for those.", "check_of_the_search": "Of 139 random reactions that were searched again, with 2.5 times the effort and other random starts, 0 of 263 species and 2 of 32 saddles came out over 4 kJ/mol lower. The largest fall in a barrier was 41 kJ/mol (13%). The reaction enthalpies moved by a mean of 0.1 kJ/mol (0.04%). That leaves out 1 whose repeat hadn't ended.", "products_less_reactants": {"enthalpy_at_298_K_kJ_per_mol": {"ωB97M-V": 387.6, "PBE0-D3(BJ)": 364.8, "r²SCAN-D4": 345.7, "ωB97M(2)": 390.4, "CCSD(T)": 383.4}, "agreement": "The 5 values agree on its sign. They span 45 kJ/mol, or 12% of ωB97M-V's.", "its_parts_kJ_per_mol": {"ωB97M-V electronic energy": 402.3, "spin–orbit shift": 0.0, "PBE0-D3(BJ) zero-point energy": -17.7, "heating to 298 K": 3.1}, "PBE0-D3(BJ)_entropy_at_298_K_J_per_mol_K": 195, "ωB97M-V_Gibbs_energy_at_1_bar_kJ_per_mol": {"298 K": 330, "500 K": 288, "700 K": 247}, "D3(BJ)_dispersion's_part_of_PBE0's_value_kJ_per_mol": 13.7}, "the_broken_bond_in_PBE0-D3(BJ)": {"ligand": "nPr", "distances_Å": {"Si–C": 1.847}, "bond_order": 0.86, "relaxed_force_constant_N_per_m": 302, "ligand's_intrinsic_charge_e": -0.23, "ligand's_Bader_charge_e": -0.62, "electronic_energy_to_part_the_unrelaxed_fragments_kJ_per_mol": 412, "their_relaxation_afterwards_kJ_per_mol": {"the rest": -1, "the ligand": -32}}, "ceilings_on_the_rate": {"method": "A rough ceiling, as no path was searched: the equilibrium constant, times the rate at which the two products would rejoin if every collision of hard spheres 5 Å across did so, and at most kT/h. A barrier to rejoining, a change of spin or the need to line up makes the real rate lower, perhaps by powers of ten. It's the forward rate alone, in the high-pressure limit, so a small molecule at a reactor's pressure can be far slower, and a surface far faster. The rates aren't checked against measurements, and an error of 10 kJ/mol changes one 8-fold at 300 °C. The methods share their entropies, whose error can be tenfold too, and isn't in the spread.", "200 °C": {"log10_of_the_rate_per_s": {"ωB97M-V": -22.6, "PBE0-D3(BJ)": -20.1, "r²SCAN-D4": -18.0, "ωB97M(2)": -22.9, "CCSD(T)": -22.2}, "spread_across_methods_in_powers_of_ten": 4.9, "in_ωB97M-V": {"set_by": "the products' parting", "ΔH_kJ_per_mol": 387, "log10_of_the_prefactor_of_exp(−ΔH/RT)_per_s": 20.1}}, "300 °C": {"log10_of_the_rate_per_s": {"ωB97M-V": -15.1, "PBE0-D3(BJ)": -13.1, "r²SCAN-D4": -11.3, "ωB97M(2)": -15.4, "CCSD(T)": -14.7}, "spread_across_methods_in_powers_of_ten": 4.1, "in_ωB97M-V": {"set_by": "the products' parting", "ΔH_kJ_per_mol": 387, "log10_of_the_prefactor_of_exp(−ΔH/RT)_per_s": 20.1}}, "400 °C": {"log10_of_the_rate_per_s": {"ωB97M-V": -9.9, "PBE0-D3(BJ)": -8.1, "r²SCAN-D4": -6.6, "ωB97M(2)": -10.1, "CCSD(T)": -9.5}, "spread_across_methods_in_powers_of_ten": 3.5, "in_ωB97M-V": {"set_by": "the products' parting", "ΔH_kJ_per_mol": 386, "log10_of_the_prefactor_of_exp(−ΔH/RT)_per_s": 20.1}}}, "species": [{"species": "Si(nPr)Cl3", "name": "trichloro(propyl)silane", "formula": "C3H7Cl3Si", "spin": "singlet", "starts_relaxed": {"by the learned potential": 24, "by DFT, until clearly higher": 2}, "in_PBE0-D3(BJ)": {"bonds_to_the_centre": [{"ligand": "nPr", "count": 1, "distances_Å": {"Si–C": 1.847}, "bond_order": 0.86, "relaxed_force_constant_N_per_m": 302, "ligand's_intrinsic_charge_e": -0.23}, {"ligand": "Cl", "count": 3, "distances_Å": {"Si–Cl": 2.042}, "bond_order": 0.89, "relaxed_force_constant_N_per_m": 283, "ligand's_intrinsic_charge_e": -0.31}], "angles_degrees": {"C–Si–Cl": [111], "Cl–Si–Cl": [108]}, "centre's_charge_e": {"intrinsic": 1.16, "Bader": 2.9}, "dipole_moment_D": 2.25, "highest_filled_level_eV": -8.91, "orbital_gap_eV": 8.52, "zero_point_energy_kJ_per_mol": 262.5, "entropy_at_298_K_J_per_mol_K": 413, "strongest_harmonic_infrared_bands_[cm⁻¹,km/mol]": [[575, 118], [599, 177], [702, 54], [762, 57], [3123, 61]], "atoms_Å": "Si 0.000 0.000 0.000; C -4.211 0.076 0.107; C -2.777 0.085 0.608; C -1.768 -0.021 -0.533; H -4.396 0.916 -0.566; H -4.429 -0.843 -0.441; H -4.919 0.148 0.935; H -2.591 1.002 1.175; H -2.624 -0.742 1.307; H -1.919 -0.945 -1.101; H -1.896 0.804 -1.242; Cl 0.439 1.728 0.996; Cl 1.237 -0.137 -1.617; Cl 0.404 -1.565 1.248"}}, {"species": "SiCl3", "name": "silicon trichloride", "formula": "Cl3Si", "spin": "doublet", "⟨S²⟩_in_ωB97M-V": 0.752, "starts_relaxed": {"by the learned potential": 16, "by DFT, until clearly higher": 3}, "in_PBE0-D3(BJ)": {"bonds_to_the_centre": [{"ligand": "Cl", "count": 3, "distances_Å": {"Si–Cl": 2.043}, "bond_order": 0.97, "relaxed_force_constant_N_per_m": 277, "ligand's_intrinsic_charge_e": -0.28}], "angles_degrees": {"Cl–Si–Cl": [109]}, "centre's_charge_e": {"intrinsic": 0.83, "Bader": 2.2}, "centre's_intrinsic_spin_population": 0.73, "dipole_moment_D": 0.56, "highest_filled_level_eV": -7.11, "orbital_gap_eV": 3.62, "zero_point_energy_kJ_per_mol": 13.2, "entropy_at_298_K_J_per_mol_K": 320, "strongest_harmonic_infrared_bands_[cm⁻¹,km/mol]": [[162, 2], [237, 5], [470, 19], [586, 336]], "atoms_Å": "Si 0.000 0.000 0.000; Cl 1.492 -1.090 -0.872; Cl 0.584 1.951 0.158; Cl -0.384 -0.747 1.862"}}, {"species": "nPr", "name": "propyl radical", "formula": "C3H7", "smiles": "[CH2]CC", "spin": "doublet", "⟨S²⟩_in_ωB97M-V": 0.753}], "run_times": ["search over shapes, conformers and spins, with the learned potential OrbMol-v2, 3 runs (4 to 14 atoms): 11 to 40 s each on 4 vCPUs (AMD EPYC).", "PBE0-D3(BJ) relaxations and vibrations, in the DFT code (14 atoms): 63 s on 8 vCPUs (AMD EPYC).", "single points in four functionals, with PBE0's charges and bond orders, in the DFT code (14 atoms): 39 s on 8 vCPUs (AMD EPYC).", "PBE0-D3(BJ) relaxations and vibrations, in the DFT code, 2 runs (4 to 10 atoms): 15 to 69 s each on 4 vCPUs (AMD EPYC).", "single points in four functionals, with PBE0's charges and bond orders, in the DFT code, 2 runs (4 to 10 atoms): 15 to 35 s each on 4 vCPUs (AMD EPYC).", "CCSD(T) in a triple-zeta basis, and MP2 in a quadruple-zeta one, in the DFT code (14 atoms): 69 s on 16 vCPUs (AMD EPYC).", "CCSD(T) in a triple-zeta basis, and MP2 in a quadruple-zeta one, in the DFT code, 2 runs (4 to 10 atoms): 19 to 22 s each on 8 vCPUs (AMD EPYC).", "PBE0-D3(BJ) single points of the two unrelaxed fragments, in the DFT code (4 atoms): 5 s on 4 vCPUs (AMD EPYC)."]}